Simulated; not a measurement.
{"title": "Selective deposition: RuO₄ [ruthenium tetroxide] on a layer of the inhibitor BuPO₃H₂ [butylphosphonic acid] on bare TiN(100)", "layer": {"each_molecule_binds_by": "BuPO₃H₂ → PC₄H₁₀O₃* + ½ H₂", "molecules_in_the_full_cell": 10, "molecules_per_nm2": 5.6, "note": "The layer is taken as given here, whether or not it would form and last at a process's temperature."}, "notation": "A star marks what is bound to the surface, and an inhibitor's group is written as its formula in square brackets.", "series": [{"series": "Selective deposition: RuO₄ [ruthenium tetroxide] on a layer of BuPO₃H₂ [butylphosphonic acid] on each surface", "what_changes": "the surface"}, {"series": "Selective deposition: each precursor on a layer of BuPO₃H₂ [butylphosphonic acid] on bare TiN(100)", "what_changes": "the precursor"}, {"series": "Selective deposition: RuO₄ [ruthenium tetroxide] on a layer of each inhibitor on bare TiN(100)", "what_changes": "the inhibitor"}], "method": {"slab": "The slab was cut from the bulk crystal, with 4 atomic layers. The lowest 2 are held at the bulk's places. Its pattern was then repeated in a wider cell. Learned potentials proposed the layer's packing. For this record DFT relaxed all but the 80 held atoms of the slab's 340 (Ti₈₀P₁₀C₄₀H₁₀₀N₈₀O₃₀), in a periodic cell of 13.36 by 13.36 Å at 90° (1.78 nm²) that is 30 Å high. Those atoms and that height are the full layer's.", "dft": "Plane-wave PAW DFT, with a cutoff of 540 eV (around which the plane waves fade out), a 2×2 mesh of k-points shifted from Γ by 0.5 and 0.5 of a step, Gaussian smearing of 0.2 eV and a dipole correction. Each gas is one molecule in a box, at the same cutoff. Structures were converged on r²SCAN+rVV10's own forces, to 0.05 eV/Å, or at worst 0.1, unless a doubt says otherwise, by our optimiser, in which a learned potential only chooses the next point. Each energy is then a single point with a search for lower electronic states, magnetic ones included. The values in optB88-vdW and rev-vdW-DF2 are such single points on r²SCAN+rVV10's structures, and not those methods' own minima or saddles.", "search": "The structures were proposed by the potential PET-MAD (PET-MAD-S 1.6, learned from r²SCAN without spin), with D3(BJ) added. For binding, the whole precursor was dropped on the layer from up to 32 starts, and the lowest were briefly annealed with the layer. A reaction's own start counts as bound too, unless the potential's way in to it has a hump that would hinder it. A lower start behind such a hump is noted, or listed as a reaction if it binds by over 1.8 eV. Each search's energies count from the lowest, in DFT, of a few forms of the layer alone, among them any lower one that it had itself made. These reactions were searched, unless a note says otherwise: the sort that is fastest on the clean face and up to two others, at the roomiest places that the layer leaves, and the likeliest of a few sorts of attack on the inhibitor. For each, the precursor was lowered into the layer from up to 32 starts, held with its bonds half made, and annealed. The lowest structures were climbed to saddles, or scanned along those bonds. Where the top was low, the precursor was also drawn back out by stages, to look for a higher point on its way in. DFT then converged the best path's top and its products, but didn't follow the path between them. A saddle has a negative curvature in DFT along the reacting bonds, and may have soft unstable motions besides. Where none was reached, the top is a structure that springs held, without the springs' energy, which can lie above or below the true saddle. Where the way in has a top too, the values are for the one whose free energy at 500 K is estimated to be higher, and each rate takes whichever is higher by its own method and temperature. A second learned potential also annealed some of the best structures, and its structure is used where DFT found that clearly lower. A lower pose or path, or another reaction altogether, may exist.", "warnings": "The optimiser's points go through the program's interface for dynamics, which can warn of a trajectory's energy whenever the search jumps to an unrelated structure. A real change of electronic state at a given structure shows against its single point, and is then listed as a doubt.", "states": "All of these are r²SCAN+rVV10's, unless a key names another method. An atom's number is its place in the cell, and a bonded neighbour is any atom within about 1.3 times the sum of the covalent radii, which at a saddle can be a mere contact. Energies count from the surface before the step, with any arriving gas far away. Atoms' moments are Hirshfeld's. The dipole is the whole cell's, and is positive where its positive end is on top. The room above a site is the mean distance to the inhibitors' nearest heavy atom from points 1.5, 3 and 4.5 Å above it, each counted up to 6 Å. Positions are those of the precursor and the atoms that hold it, with the vacuum along +z.", "rates": "Rates are by transition-state theory, from each named method's energies on r²SCAN+rVV10's structures, with a value for each temperature. The spread is the range of the methods' logarithms. rev-vdW-DF2 and optB88-vdW are close kin, so their agreement shows little. Gases are ideal, with their translation, rigid rotation, symmetry number and spin. Vibrations from the clean face are r²SCAN+rVV10's harmonic ones for the same sort of state without the inhibitor, so they leave out any entropy that crowding takes. Estimated vibrations come from a rule of ours, which turns a gas's rigid motions into soft vibrations and is fitted to calculated ones, so their prefactors are only typical ones. On 919 calculated states, most of them outside that fit, it misses the free energy's thermal part by 12% on average (about 13-fold in a rate at 280 °C), and by far more with bulky ligands, so it's shifted to match a like calculated state where there is one. Every site is taken to cover 0.2 nm², to match the calculated one, to ignore its neighbours and to trap each molecule that strikes it while it's empty. Desorption follows from that by detailed balance. “At once” marks a constant over kT/h, about 10¹³ s⁻¹, where this theory fails and no spread is given. A reaction's rate is how fast an unreacted site is converted for good, if that were its only reaction. A product can fall back until its by-product leaves, or until a further step uses it up, which is assumed to take a second. Only the time that a site spends unreacted is counted, so a rate can exceed that step's. The rate includes the wait for a molecule, so it can't exceed the collisions, and methods that all reach that limit may still differ on the barrier. Tunnelling, other conformers and a weakly bound molecule's free gliding are left out, so the spread isn't the whole error. These are single steps on an ideal face, and not rates of growth."}, "known_errors": ["This method's transition states missed our check against measurements: r²SCAN+rVV10 put 18 of 19, mostly of small molecules on silicon and metals, lower against the gas than experiments do, and was off by 0.38 eV on average (76% of their mean size, or 3.7 decades in a rate at 250 °C), and rev-vdW-DF2 by 0.30 eV (59%). A second check judged r²SCAN+rVV10's mean errors by pass marks that we fixed beforehand. Its measurements are mostly of small molecules, and its desorptions mostly of weakly bound ones, near 200 K. The 55 free-energy barriers to desorption from metals were 22% off, mostly too high, which passes, but is no better than guessing one value for all (rev-vdW-DF2 was 30% off, mostly too low, and misses). Without Au and Ag r²SCAN+rVV10's error is 32%, which would miss. The 31 on bare oxides and graphite were 18% off, which passes (rev-vdW-DF2 was 29% off, and misses). The 20 prefactors of desorption were 1.5 decades off, mostly too high, which only just passes, but is no better than guessing one value for all. The 16 free-energy barriers to a first reaction on metals were 26% off, mostly too low, which misses (rev-vdW-DF2 was 26% off, mostly too low, and misses). The 14 free-energy barriers to a layer's decomposition on metals were 51% off, mostly too high, which misses, and is no better than guessing one value for all (rev-vdW-DF2 was 50% off, and misses). The worst was four times too high, in a perfect layer that left its fragments no free site, and 3 more layers gave no value. The 10 chances that a precursor reacts at a collision were 4.2 decades off, too high in 8, which misses, and is no better than guessing one value for all (rev-vdW-DF2 was 4.0 decades off, too high in 8, and misses). About half of those references are our estimates from the dose that saturates a face, whereas the calculation is for its best site. The 12 chances that H₂ or CH₄ reacts at a collision with a metal were 1.6 decades off, too high in 12, which passes (rev-vdW-DF2 was 1.0 decades off, too high in 10, and passes). The 43 full layers' densities were 27% off, which misses. On metals the outcome was right for 42 of 43 molecules that react on heating, and 18 of 27 that leave whole, which misses. Another 5 of its slowest cases hadn't ended. No rate was checked for a precursor of Mo, Ru or Hf, on a native oxide, or for any precursor on a layer.", "The layer is one packing in a small periodic cell, on an ideal slab, and a missing molecule repeats in every cell. A real layer has a range of gaps, and boundaries and dirt, and can spread aside to make room. A co-reactant can also change it, as by hydrolysing a silane's remaining ligands. So these numbers don't say whether a real film grows. No barrier in a layer has been checked against a measurement.", "Forty cases on layers were searched again, from another seed and with twice the effort. In r²SCAN+rVV10, 76 bound states moved by 0.06 eV on average (5% of the binding), and three were lower by 0.2 to 0.9 eV. 126 reactions' tops moved by 0.15 eV (13% of their mean distance from the gas's level): 12 were lower by 0.2 to 1.3 eV, and 14 higher by 0.2 to 1.0. So the fastest rate at 250 °C moved over a hundredfold on 17 of 75 faces. Both searches share their potentials and their rules for sites, and can miss the same path.", "Outside the rates, energies are electronic ones, extrapolated to no smearing, with no zero-point, thermal or entropy terms and no spin–orbit coupling. They hold for this slab and coverage, and the slab's size wasn't varied for this case.", "These are calculated steps on ideal slabs, and no forecast of whether or where a film grows, even where the methods agree. A rule that we built on such steps called 22 of 50 published cases of selective deposition rightly (44%), where always saying “no selectivity” gets 25."], "on_the_full_layer": {"the_layer_alone": {"room_above_the_roomiest_site_Å": 1.4, "work_function_eV": 3.18, "dipole_e_Å": -0.7}, "binding": {"doubts": ["Some of these results are doubtful; see the notes after them."], "value": {"quantity": "adsorption energy of the whole precursor, which is negative where it binds", "eV": {"r²SCAN+rVV10": -0.85, "optB88-vdW": -0.83, "rev-vdW-DF2": -0.66}, "agreement": "The slab's 3 methods with dispersion agree on the sign, and span 0.19 eV, or 22% of r²SCAN+rVV10's value."}, "held_by": "the charge that it has traded with the surface, with no bond or hydrogen bond, going by distances", "shortest_distances_Å": {"its O to an inhibitor's H": 2.27}, "height_of_its_Ru_above_the_undisturbed_layer's_highest_heavy_atom_Å": 2.2, "bader_charge_of_the_bound_molecule_e": -0.48, "notes": ["optB88-vdW's values are less sure, since the program warned of the bound precursor (density in vacuum).", "rev-vdW-DF2's values are less sure, since the program warned of the bound precursor (density in vacuum)."], "notes_on_the_results": {"doubts": ["The bound precursor is partly or wholly an ion, with no bond to the face or the layer. Such ions repel, so this binding holds only for about one to a cell, and doesn't show that they would fill the sites. No hybrid checked that transfer of charge, which semilocal functionals tend to overstate."]}}, "reactions": [{"sort": "scission of its Ru–O bond", "equation": "RuO₄ → RuO₃* + O*", "outcome": "The potential found no structure in which its bonds could be held half made."}, {"sort": "an attack at a C–H bond of the inhibitor's, whose carbon is bonded to C", "equation": "[C₄H₉O₃P]H* + RuO₄ → [C₄H₉O₃P]ORuO₂(OH)*", "outcome": "DFT converged a saddle. On the way in between the inhibitors, the potential found no hump that lay above both its own top of the reaction and a level 1.1 eV under the gas.", "doubts": ["Some of these results are doubtful; see the notes after them."], "values": [{"quantity": "energy of the saddle, from the layer and the gas apart", "eV": {"r²SCAN+rVV10": 0.61, "optB88-vdW": 0.63, "rev-vdW-DF2": 0.74}, "agreement": "The slab's 3 methods with dispersion agree on the sign, and span 0.13 eV, or 21% of r²SCAN+rVV10's value."}, {"quantity": "barrier, from the bound precursor to the saddle", "eV": {"r²SCAN+rVV10": 1.46, "optB88-vdW": 1.45, "rev-vdW-DF2": 1.41}, "agreement": "The slab's 3 methods with dispersion span 0.05 eV, or 3% of r²SCAN+rVV10's value."}, {"quantity": "reaction energy with all the products on the surface, from the layer and the gas apart", "eV": {"r²SCAN+rVV10": -1.6, "optB88-vdW": -1.35, "rev-vdW-DF2": -1.2}, "agreement": "The slab's 3 methods with dispersion agree on the sign, and span 0.40 eV, or 25% of r²SCAN+rVV10's value."}], "notes": ["optB88-vdW's values are less sure, since the program warned of the reaction's top and the products on the surface (density in vacuum).", "rev-vdW-DF2's values are less sure, since the program warned of the reaction's top and the products on the surface (density in vacuum)."], "states": [{"state": "the reaction's top", "energy_eV": 0.61, "lengths_Å": {"H171–O342": 1.09, "C161–O343": 2.25, "C161–H171": 1.49}, "height_of_its_Ru_above_the_undisturbed_layer's_highest_heavy_atom_Å": 1.8, "bonded_neighbours_Å": {"C161": "H170 1.08, H169 1.09, C162 1.51", "H171": "O342 1.09", "O342": "H171 1.09, Ru341 1.81", "O343": "Ru341 1.74"}, "bader_charges_e": {"C161": -0.08, "H171": 0.45, "O342": -0.89, "O343": -0.69}, "moments_muB": {"cell": 0.42, "C161": -0.06, "H171": 0.0, "O342": 0.0, "O343": 0.04}, "work_function_eV": 4.72, "dipole_e_Å": -2.22}, {"state": "the products on the surface", "energy_eV": -1.6, "lengths_Å": {"H171–O342": 0.97, "C161–O343": 1.42, "C161–H171": 3.53}, "height_of_its_Ru_above_the_undisturbed_layer's_highest_heavy_atom_Å": 1.6, "bonded_neighbours_Å": {"C161": "H170 1.10, H169 1.10, O343 1.42, C162 1.52", "H171": "O342 0.97", "O342": "H171 0.97, Ru341 1.89", "O343": "C161 1.42, Ru341 1.89"}, "bader_charges_e": {"C161": 0.54, "H171": 0.55, "O342": -0.99, "O343": -0.99}, "moments_muB": {"cell": 0.37, "C161": 0.0, "H171": 0.0, "O342": 0.0, "O343": 0.0}, "work_function_eV": 4.54, "dipole_e_Å": -2.05}], "positions_Å": {"the reaction's top": "C161 -1.28 5.30 20.49; C162 -0.74 4.95 19.13; H169 -0.58 5.17 21.31; H170 -1.78 6.25 20.53; H171 -1.91 3.95 20.61; Ru341 -3.48 3.36 22.11; O342 -2.27 2.95 20.83; O343 -3.05 5.03 21.86; O344 -5.07 3.04 21.60; O345 -3.02 2.79 23.64"}, "notes_on_the_results": {"doubts": ["Its saddle wasn't followed down to the reactants and the products.", "The program warned of the electronic state or energy of the reaction's top (density in vacuum).", "The program warned of the electronic state or energy of the products on the surface (density in vacuum)."]}}], "rates": {"celsius": [150, 250, 350], "gas_pressure_Pa": 10, "log10_collisions_with_a_site_per_second": [4.3, 4.3, 4.2], "the_whole_molecule": {"vibrations": "estimated", "entropy_of_adsorption_J_per_mol_K_at_250_C_and_1_bar": -141, "desorption": {"log10_prefactor_per_second_at_250_C": 15.4, "arrhenius_activation_energy_eV_at_250_C": {"r²SCAN+rVV10": 0.73, "rev-vdW-DF2": 0.55, "optB88-vdW": 0.71}, "log10_rate_constant_per_second": {"r²SCAN+rVV10": [6.6, 8.3, 9.4], "rev-vdW-DF2": [8.8, 10.1, 11.0], "optB88-vdW": [6.9, 8.5, 9.6], "spread": [2.2, 1.8, 1.6]}}, "log10_share_of_sites_taken_if_it_did_not_react": {"r²SCAN+rVV10": [-2.3, -4.1, -5.2], "rev-vdW-DF2": [-4.5, -5.9, -6.7], "optB88-vdW": [-2.6, -4.3, -5.4], "spread": [2.2, 1.8, 1.5]}}, "reactions": [{"equation": "RuO₄ → RuO₃* + O*", "note": "No path was found, so it has no rate."}, {"equation": "[C₄H₉O₃P]H* + RuO₄ → [C₄H₉O₃P]ORuO₂(OH)*, where the inhibitor's group is in square brackets", "vibrations": "estimated", "over_its_transition_state_from_the_bound_molecule": {"log10_prefactor_per_second_at_250_C": 10.8, "arrhenius_activation_energy_eV_at_250_C": {"r²SCAN+rVV10": 1.36, "rev-vdW-DF2": 1.31, "optB88-vdW": 1.36}, "log10_rate_constant_per_second": {"r²SCAN+rVV10": [-5.4, -2.3, -0.2], "rev-vdW-DF2": [-4.8, -1.8, 0.2], "optB88-vdW": [-5.4, -2.3, -0.2], "spread": [0.6, 0.5, 0.4]}}, "log10_reverse_rate_constant_per_second": {"r²SCAN+rVV10": [-13.0, -8.0, -4.6], "rev-vdW-DF2": [-9.9, -5.5, -2.5], "optB88-vdW": [-10.2, -5.8, -2.7], "spread": [3.1, 2.5, 2.1]}, "log10_chance_that_a_colliding_molecule_reacts_before_it_leaves": {"r²SCAN+rVV10": [-12.0, -10.6, -9.7], "rev-vdW-DF2": [-13.7, -12.0, -10.8], "optB88-vdW": [-12.2, -10.8, -9.8], "spread": [1.7, 1.4, 1.1]}, "log10_rate_per_site_per_second_if_it_were_the_only_reaction": {"r²SCAN+rVV10": [-7.7, -6.4, -5.4], "rev-vdW-DF2": [-9.4, -7.7, -6.5], "optB88-vdW": [-8.0, -6.6, -5.6], "spread": [1.7, 1.3, 1.1]}}]}}, "on_the_layer_with_one_molecule_missing": {"doubts": ["Some of these results are doubtful; see the notes after them."], "the_layer_alone": {"room_above_the_roomiest_site_Å": 2.5, "work_function_eV": 3.13, "dipole_e_Å": -0.64}, "binding": {"doubts": ["Some of these results are doubtful; see the notes after them."], "value": {"quantity": "adsorption energy of the whole precursor, which is negative where it binds", "eV": {"r²SCAN+rVV10": -1.53, "optB88-vdW": -1.36, "rev-vdW-DF2": -1.06}, "agreement": "The slab's 3 methods with dispersion agree on the sign, and span 0.47 eV, or 31% of r²SCAN+rVV10's value."}, "held_by": "the charge that it has traded with the surface, with hydrogen bonding of its O to an inhibitor's H", "shortest_distances_Å": {"its O to an inhibitor's H": 1.49}, "height_of_its_Ru_above_the_undisturbed_layer's_highest_heavy_atom_Å": -1.0, "bader_charge_of_the_bound_molecule_e": -0.87, "notes": ["optB88-vdW's values are less sure, since the program warned of the bound precursor and the layer alone (density in vacuum).", "rev-vdW-DF2's values are less sure, since the program warned of the bound precursor and the layer alone (density in vacuum)."], "notes_on_the_results": {"doubts": ["The bound precursor is partly or wholly an ion, with no bond to the face or the layer. Such ions repel, so this binding holds only for about one to a cell, and doesn't show that they would fill the sites. No hybrid checked that transfer of charge, which semilocal functionals tend to overstate.", "The program warned of the electronic state or energy of the bound precursor (density in vacuum)."]}}, "reactions": [{"sort": "scission of its Ru–O bond", "equation": "RuO₄ → RuO₃* + O*"}], "not_searched": ["No further reaction was searched, since in the learned potential the precursor reacts freely with the face itself."], "rates": {"celsius": [150, 250, 350], "gas_pressure_Pa": 10, "log10_collisions_with_a_site_per_second": [4.3, 4.3, 4.2], "the_whole_molecule": {"vibrations": "estimated", "entropy_of_adsorption_J_per_mol_K_at_250_C_and_1_bar": -141, "desorption": {"log10_prefactor_per_second_at_250_C": 15.4, "arrhenius_activation_energy_eV_at_250_C": {"r²SCAN+rVV10": 1.42, "rev-vdW-DF2": 0.94, "optB88-vdW": 1.25}, "log10_rate_constant_per_second": {"r²SCAN+rVV10": [-1.5, 1.8, 3.9], "rev-vdW-DF2": [4.1, 6.3, 7.7], "optB88-vdW": [0.5, 3.4, 5.3], "spread": [5.6, 4.5, 3.8]}}, "log10_share_of_sites_taken_if_it_did_not_react": {"r²SCAN+rVV10": [0.0, 0.0, -0.2], "rev-vdW-DF2": [-0.2, -2.1, -3.5], "optB88-vdW": [0.0, -0.1, -1.1], "spread": [0.2, 2.1, 3.3]}}, "reactions": [{"equation": "RuO₄ → RuO₃* + O*"}]}, "notes_on_the_results": {"doubts": ["The program warned of the electronic state or energy of the layer alone (density in vacuum)."]}}, "run_times": ["annealing of the layer with the learned potential PET-MAD and D3(BJ), 2 runs (322 to 340 atoms): 422 to 612 s each on 32 vCPUs (AMD EPYC, Intel Xeon).", "search for the precursor's poses on the layer with the learned potential PET-MAD and D3(BJ), 2 runs (327 to 345 atoms): 813 to 1,038 s each on 32 vCPUs (AMD EPYC, Intel Xeon).", "search for the precursor's reaction in the layer with the learned potential PET-MAD and D3(BJ), 3 runs (327 to 345 atoms): 852 to 3,829 s each on 32 vCPUs (AMD EPYC, Intel Xeon).", "r²SCAN+rVV10 relaxation of a molecule in the DFT code, with the learned potential PET-MAD choosing the steps (5 atoms): 27 s on 8 vCPUs (AMD EPYC).", "r²SCAN+rVV10 single point of a molecule in the DFT code, with a search for lower electronic states (5 atoms): 35 s on 8 vCPUs (AMD EPYC).", "r²SCAN+rVV10 relaxation, with the learned potential PET-MAD choosing the steps, 11 runs (322 to 345 atoms): 199 to 2,143 s each on 32 vCPUs (AMD EPYC, Intel Xeon).", "anneals by molecular dynamics, and relaxations with a learned potential, and not DFT, 5 runs (327 to 345 atoms): 202 to 246 s each on one shared H100.", "r²SCAN+rVV10 single point, with a search for lower electronic states, 11 runs (322 to 345 atoms): 640 to 5,637 s each on 32 vCPUs (AMD EPYC, Intel Xeon).", "r²SCAN+rVV10 search for a saddle in the DFT code, with the learned potential PET-MAD choosing the steps, 4 runs (327 to 345 atoms): 1,428 to 5,839 s each on 32 vCPUs (AMD EPYC, Intel Xeon).", "rev-vdW-DF2 single point, with a search for lower electronic states, 5 runs (322 to 340 atoms): 258 to 748 s each on 32 vCPUs (AMD EPYC, Intel Xeon).", "optB88-vdW single point, with a search for lower electronic states, 5 runs (322 to 340 atoms): 419 to 1,232 s each on 32 vCPUs (AMD EPYC, Intel Xeon).", "rev-vdW-DF2 single point of a molecule in the DFT code, with a search for lower electronic states (5 atoms): 14 s on 8 vCPUs (AMD EPYC).", "optB88-vdW single point of a molecule in the DFT code, with a search for lower electronic states (5 atoms): 13 s on 8 vCPUs (AMD EPYC).", "rev-vdW-DF2 single point, with a search for lower electronic states, 3 runs (345 atoms): 1,041 to 1,822 s each on 60 vCPUs (Intel Xeon).", "optB88-vdW single point, with a search for lower electronic states, 3 runs (345 atoms): 745 to 3,694 s each on 60 vCPUs (Intel Xeon)."]}